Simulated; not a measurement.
{"formula": "Ti2Te3", "space_group": "C2/m", "property": "magnetic moments under pressure", "method": {"name": "r²SCAN, from cells of slightly less and more volume with the shape and atoms relaxed, at 0 K", "program": "dft", "known_error": "In our tests of r²SCAN on three strongly magnetic metals, the net moment's fall with pressure was within 12% of the measured one in two of them, but three times too small in YFe₂, and in 29 crystals whose d ln m/d ln V was 1 or more, another meta-GGA found no magnetic order in half, and typically differed by a factor of two in the rest."}, "notes": ["The values leave out spin–orbit coupling.", "The remaining notes are on the crystal's structure and ground state.", "r²SCAN can give a metal moments that are too large, or that the real one lacks, and can choose the wrong order."], "caution": "The crystal's structure or ground state is in some doubt; see the notes after the results.", "values": {"log_moment_slope_with_log_volume": 0.71, "hydrostatic_bulk_modulus_GPa": 45.8}, "structure": {"cell": {"a": 14.69, "b": 3.898, "c": 10.679, "beta": 122.88}, "sites": [["Ti", "4i", 0.1457, 0, 0.3588], ["Ti", "4i", 0.2518, 0, 0.1381], ["Te", "4i", 0.1019, 0, 0.8307], ["Te", "4i", 0.3641, 0, 0.4646], ["Te", "4i", 0.3797, 0, 0.8453]], "relaxed_in": "r²SCAN", "starting_structure": "a calculated one from the Alexandria database"}, "ground_state": {"method": "r²SCAN", "program": "dft", "energy_above_hull_meV_per_atom": 24, "magnetic_order": "ferromagnetic"}, "notes_on_the_results": {"notes": ["With 2% less and more volume (steps of 0.02 in ln V), and the shape and atoms relaxed, in the same magnetic order, the pressure changes by +0.98 and −0.85 GPa, which is a bulk modulus of 45.8 GPa. Each 1% of volume changes a by 0.39%, b by 0.24% and c by 0.33%, and the angles too.", "The integral of the spin density's size, which is 0.54 μB per atom, changes by −1.69% when squeezed and by +1.16% when stretched, so d ln m/d ln V is 0.71. The net moment changes by −0.024 and +0.013 μB per formula unit.", "The remaining notes are on the crystal's structure and ground state.", "Another structure of this formula, one built by analogy with a form of Ti₂Se₃, in space group P-31c, lies 18 meV per atom below the crystal."]}, "run_times": {"this_property": ["r²SCAN relaxation in a fixed cell, 9 runs (10 atoms, 400 k-points, spin-polarised): from 36 s (4 steps) to 88 s (5 steps) on 16 vCPUs, summing to 7.9 min."]}}